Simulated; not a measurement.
{"formula": "Ba3Zn2Si2", "space_group": "C2/m", "property": "relaxed structure and formation energy", "method": {"name": "r²SCAN", "program": "dft", "known_error": "On alloys and other crystals with few anions or none in our tests, it missed measured formation enthalpies by 0.05 eV per atom and volumes by 1.5% on average. Its competing phases and elements may have used any of our builds. Put on one zero, their energies agreed within 0.13 meV per atom in nine of ten, but about one magnetic run in fifty ended in another state."}, "notes": ["A learned potential took the relaxation's first steps, and DFT finished it. No distortion of lower symmetry was looked for, except any that an order of spins or orbitals brings, so the crystal may be unstable against one.", "The hull is built from a list of measured and predicted phases of these elements, in the same method. Most of those were relaxed by a learned potential and then loosely by DFT, which in a few left the potential's cell as it was.", "The states at the Fermi level are averaged over about 0.1 eV.", "A label such as Ba1 counts that element's sites, in the structure's order.", "The formation energy is relative to bcc Ba, hcp Zn and diamond Si.", "Our list of phases has no other structure of this formula, so none was compared."], "values": {"formation_energy_eV_per_atom": -0.355, "energy_above_hull_meV_per_atom": 76, "cohesive_energy_eV_per_atom": 2.98, "band_gap_eV": 0.0, "states_at_fermi_level_per_eV_per_atom": 0.58, "unenhanced_sommerfeld_coefficient_mJ_per_K2_per_mol_of_atoms": 1.37, "density_g_per_cm3": 4.65, "volume_Å3_per_atom": 30.56, "magnetic_order": "none", "dimensions_of_bonding": 3, "is_polar": false, "nearest_neighbours_Å": {"Si–Si": 2.46, "Zn–Si": 2.54, "Ba–Zn": 3.31}, "neighbours": {"Ba1": "6 Zn (2 at 3.55 and 4 at 3.64 Å), 4 Si at 3.61 Å and 4 Ba (2 at 4.29 and 2 at 4.39 Å)", "Ba2": "3 Zn (1 at 3.31 and 2 at 3.34 Å), 5 Si (2 at 3.35, 2 at 3.43 and 1 at 3.74 Å) and 5 Ba at 3.88 to 4.39 Å", "Zn": "1 Si at 2.54 Å, 2 Zn at 2.86 Å and 6 Ba at 3.31 to 3.64 Å", "Si": "1 Si at 2.46 Å, 1 Zn at 2.54 Å (Si–Si–Zn 110°) and 7 Ba at 3.35 to 3.74 Å"}, "lowest_mixture_of_other_formulas": [{"formula": "BaZnSi", "space_group": "P6_3/mmc", "share_of_atoms": 0.5, "formation_energy_eV_per_atom": -0.468, "structure_is_from": "the Materials Project"}, {"formula": "Ba2Si", "space_group": "Pnma", "share_of_atoms": 0.357, "formation_energy_eV_per_atom": -0.448, "structure_is_from": "the Materials Project"}, {"formula": "BaZn5", "space_group": "Cmcm", "share_of_atoms": 0.143, "formation_energy_eV_per_atom": -0.26, "structure_is_from": "the Materials Project"}], "energy_above_that_mixture_meV_per_atom": 76}, "structure": {"cell": {"a": 12.228, "b": 4.92, "c": 7.719, "beta": 112.86}, "sites": [["Ba", "2a", 0, 0, 0], ["Ba", "4i", 0.1762, 0, 0.6161], ["Zn", "4i", 0.306, 0, 0.0814], ["Si", "4i", 0.4904, 0, 0.6525]], "relaxed_in": "r²SCAN", "before_relaxation": {"source": "a calculated one from the Alexandria database", "space_group": "C2/m", "cell": {"a": 12.31, "b": 4.954, "c": 7.733, "beta": 112.87}, "sites": [["Ba", "2a", 0, 0, 0], ["Ba", "4i", 0.1761, 0, 0.6144], ["Zn", "4i", 0.3068, 0, 0.0826], ["Si", "4i", 0.4887, 0, 0.6511]]}}, "notes_on_the_results": {"notes": ["No moments survive from a start with parallel spins. The first, coarse run had moments, which died in the relaxation."]}, "run_times": {"relaxation_and_ground_state": ["The learned potential PET-MAD, first guess at the structure, which DFT may not use (7 atoms): 11 s on 4 vCPUs (Intel Xeon).", "r²SCAN single point, 2 runs (7 atoms): 11 s (200 k-points, light settings) and 14 s (50 k-points, spin-polarised) on 4 vCPUs (AMD EPYC).", "r²SCAN single point, 2 runs (7 atoms): 8 s (200 k-points, spin-polarised, light settings) and 10 s (480 k-points) on 16 vCPUs (AMD EPYC).", "r²SCAN relaxation, 2 runs (7 atoms, 200 k-points, spin-polarised, 6 steps): 26 to 27 s each on 16 vCPUs (AMD EPYC).", "r²SCAN single point with band energies (7 atoms, 240 k-points, bands at 282 k-points): 11 s on 16 vCPUs (AMD EPYC).", "Together these used 24 vCPU-minutes."]}}